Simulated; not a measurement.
{"formula": "InTaI6", "space_group": "C2/m", "property": "orbital make-up of the electronic states", "method": {"name": "r²SCAN+rVV10, with Löwdin's projections of the states", "program": "our DFT code", "known_error": "In our tests on 61 crystals, our DFT code and VASP agreed within 0.05 eV on a centre and 1 point on a share nine times in ten, but another choice of orbitals often changes a share by 10 to 60% of itself, and typically moves a centre by 0.1 eV, or by 0.3 for an early metal's d and 0.7 for a metal's p."}, "notes": ["Our DFT code projects the states on free atoms' orbitals, made orthogonal by Löwdin's method, and our own script averages over energy, so counts and shares are approximate.", "A shell's centre is the mean energy of the middle 80% of its filled states, over all its element's atoms, and its marks are the means around their 10% and 90% points. Its count includes its share of the bonds, so a formally empty shell has one too.", "Energies are from the Fermi level, and states are counted down to −17 eV. A shell may have gaps between its marks, so its centre is a mean and needn't be a level. Weight in a distant band can pull a mark far out, and the centre too.", "Densities of states are of both spins, and are converged to about 5%, except beside narrow peaks and in dips. Those at the Fermi level are averaged over about 0.1 eV, so beside a steep edge they take in its tail.", "The rest of the states lies in shells that aren't named, such as most elements' outer s, or in no orbital, as between the atoms. Most metals' empty p shells aren't projected on, so their neighbours' counts and shares take in part of that weight.", "These states are calculated without spin–orbit coupling, which would split I 5p, In 5p and Ta 5d."], "caution": "The crystal's structure or ground state is in some doubt; see the notes after the results.", "structure": {"cell": {"a": 7.529, "b": 12.04, "c": 7.398, "beta": 107.72}, "sites": [["In", "2a", 0, 0, 0], ["Ta", "2d", 0, 0.5, 0.5], ["I", "4i", 0.2621, 0, 0.7172], ["I", "8j", 0.213, 0.3374, 0.7299]], "relaxed_in": "r²SCAN+rVV10", "starting_structure": "a calculated one from the Alexandria database"}, "values": {"filled_shells": {"In 5s": {"electrons_per_atom": 1.7, "centre_eV": -4.03, "lower_mark_eV": -7.1, "upper_mark_eV": -0.6}, "In 5p": {"electrons_per_atom": 1.2, "centre_eV": null, "lower_mark_eV": null, "upper_mark_eV": -2.3}, "Ta 5d": {"electrons_per_atom": 3.7, "centre_eV": null, "lower_mark_eV": null, "upper_mark_eV": -1.3}, "I 5p": {"electrons_per_atom": 5.2, "centre_eV": -3.15, "lower_mark_eV": -5.0, "upper_mark_eV": -1.7}}, "states_at_the_fermi_level_per_eV_per_atom": 0.042, "mean_states_per_eV_per_atom_in_ranges_from_the_fermi_level": {"−1.5 to 0 eV": 0.16, "−0.3 to 0 eV": 0.076, "0 to 0.3 eV": 0.58, "0 to 1.5 eV": 0.5}, "shares_at_the_fermi_level_percent": {"Ta 5d": 62, "I 5p": 24, "In 5s": 8, "In 5p": 4, "the rest": 3}, "states_at_the_fermi_level_per_eV_per_atom_of_its_element": {"In 5s": 0.025, "In 5p": 0.012, "Ta 5d": 0.21, "I 5p": 0.013}}, "ground_state": {"method": "r²SCAN+rVV10", "program": "our DFT code", "energy_above_hull_meV_per_atom": 78, "magnetic_order": "none"}, "notes_on_the_results": {"notes": ["Part of In 5p lies far down, among the s bands, which pull its lower mark down to −13.5 eV, and can pull its centre too, which comes out at −5.94 eV, so neither is given as a value.", "Part of Ta 5d lies far down, among the s bands, which pull its lower mark down to −8.4 eV, and can pull its centre too, which comes out at −3.90 eV, so neither is given as a value.", "Within 1.5 eV of the Fermi level the density of states, per eV and atom and averaged over about 0.1 eV, is highest (1.40) at +0.45 eV. It stays above half of that from +0.18 to +0.62 eV. Unaveraged, it is under 0.002, as in a gap or a very light band, from about +1.02 to +1.48 eV.", "The remaining notes are on the crystal's structure and ground state.", "The ground state's bands, in r²SCAN+rVV10, touch or overlap only slightly, and that functional can close a real gap.", "Spin–orbit coupling takes the ground state's density of states at the Fermi level from 0.04 to 0.06 per eV per atom."]}, "run_times": {"this_property": ["Our DFT code, r²SCAN+rVV10 single point with density of states (8 atoms, 180 k-points, 1,210-point k-mesh for the density of states): 41 s on 16 vCPUs (Intel Xeon)."]}}